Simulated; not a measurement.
{"series": "H₂ molecules in amorphous In–Ga–Zn oxide (In:Ga:Zn = 10:1:1)", "what_changes": "the site", "about": "These values are gathered from the members' own records, and the series may have further members that aren't given here. A pair of members is compared in the methods that have both. The methods disagree on it if two put it in opposite orders, each by more than any stated margin, and it's otherwise too close to tell if one is within that margin. Signs are counted likewise. A percentage is null where the mean size is within the margin. Agreement between methods doesn't show that they're right.", "quantities": [{"quantity": "the formation energy at charge 0, where H₂ stays whole, in eV", "methods_and_checks": ["Plane-wave PAW DFT, in periodic amorphous cells of about 72 metal atoms that a learned potential quenched and r²SCAN relaxed. r²SCAN found the structures, and the hybrids are single points there. DD-PBE0 has 1/ε∞ of exact exchange, and HISS is a double range-separated hybrid. \"HSE06, relaxed\" is no single point, but has each structure converged again in HSE06. At each charge DFT relaxed starting structures about the site, and for a full shell that stayed there a learned potential proposed more. The lowest form at the site was taken, which needn't be the lowest in the cell. Where hops were searched, it then settled, step by step, into any lower minimum that it reaches with its electrons kept, either over less than 0.2 eV or, if that minimum is no hop away, by a way no higher than its lowest hop. Values are for the settled form unless they say otherwise. Only intact H₂ was searched, and a split pair may lie lower. Its turning is treated as a harmonic vibration, which is crude in a wide void. A formation energy has the Fermi level at the conduction edge, counts O from ½O₂ and H from ½H₂ at rest, and has Kumagai and Oba's correction for a charge's images. A level (q/q′) is the Fermi level at which those charges tie. Levels are counted from the same method's conduction edge in the perfect cell, with its atoms at rest, so a negative one is in the gap and a positive one in the band. A site that has no such form, as one that traps nothing, has no value. From each method's conduction edge, 29 levels lay on average 0.57 eV higher in r²SCAN than in the RPA with G₀W₀'s edge, and 0.40 higher in HSE06 (19 and 14% of G₀W₀'s gap). DD-PBE0's and HISS's differed from the RPA's by 2 and 5% of it (root mean squares), though their gaps are 17% wider. In a larger sample r²SCAN's offset from the RPA was about 60% greater in Ga₂O₃ than in In-rich films, and HSE06's 35% (from seven and eight levels), so both probably understate a fall in levels with Ga. Shallow forms may ionise in a larger cell, and are commonest in films with little Ga. We found no measured energy of H₂ in such a film, so that is unchecked. In crystalline ZnO, r²SCAN's harmonic H–H stretch was 1.4% under the one that measured lines imply."], "members": [{"member": "cell 1, site 138", "r²SCAN": -0.04, "HSE06": 0.06, "DD-PBE0": 0.06, "HISS": 0.02, "HSE06, relaxed": 0.06}, {"member": "cell 2, site 129", "r²SCAN": 0.27, "HSE06": 0.37, "DD-PBE0": 0.36, "HISS": 0.29, "HSE06, relaxed": 0.37}, {"member": "cell 3, site 117", "r²SCAN": 0.34, "HSE06": 0.49, "DD-PBE0": 0.48, "HISS": 0.44, "HSE06, relaxed": 0.51}, {"member": "cell 4, site 165", "r²SCAN": 0.11, "HSE06": 0.22, "DD-PBE0": 0.22, "HISS": 0.16, "HSE06, relaxed": 0.23}, {"member": "cell 6, site 116", "r²SCAN": 0.14, "HSE06": 0.25, "DD-PBE0": 0.24, "HISS": 0.2, "HSE06, relaxed": 0.26}, {"member": "cell 7, site 142", "r²SCAN": 0.15, "HSE06": 0.25, "DD-PBE0": 0.24, "HISS": 0.18}], "agreement": {"margin": 0.05, "all methods": {"on_each_member's_sign": {"agree": 5, "disagree": 0, "too_close_to_tell": 1}, "on_each_pair's_order": {"agree": 12, "disagree": 0, "too_close_to_tell": 3}}, "HSE06 against r²SCAN": {"on_each_member's_sign": {"agree": 5, "disagree": 0, "too_close_to_tell": 1}, "on_each_pair's_order": {"agree": 12, "disagree": 0, "too_close_to_tell": 3}, "mean_difference": 0.112, "mean_absolute_difference_as_percent_of_the_mean_size": 63.8, "mean_absolute_difference_in_changes_between_members_as_percent_of_their_mean_size": 12.1}, "DD-PBE0 against r²SCAN": {"on_each_member's_sign": {"agree": 5, "disagree": 0, "too_close_to_tell": 1}, "on_each_pair's_order": {"agree": 12, "disagree": 0, "too_close_to_tell": 3}, "mean_difference": 0.105, "mean_absolute_difference_as_percent_of_the_mean_size": 60.0, "mean_absolute_difference_in_changes_between_members_as_percent_of_their_mean_size": 13.0}, "HISS against r²SCAN": {"on_each_member's_sign": {"agree": 5, "disagree": 0, "too_close_to_tell": 1}, "on_each_pair's_order": {"agree": 12, "disagree": 0, "too_close_to_tell": 3}, "mean_difference": 0.0533, "mean_absolute_difference_as_percent_of_the_mean_size": 30.5, "mean_absolute_difference_in_changes_between_members_as_percent_of_their_mean_size": 20.9}, "HSE06, relaxed against r²SCAN": {"on_each_member's_sign": {"agree": 4, "disagree": 0, "too_close_to_tell": 1}, "on_each_pair's_order": {"agree": 9, "disagree": 0, "too_close_to_tell": 1}, "mean_difference": 0.122, "mean_absolute_difference_as_percent_of_the_mean_size": 67.8, "mean_absolute_difference_in_changes_between_members_as_percent_of_their_mean_size": 17.4}}}, {"quantity": "the barrier of the lowest hop found at charge 0 (from H₂ to one H on metal and a hydroxyl), in eV", "methods_and_checks": ["Plane-wave PAW DFT, in periodic amorphous cells of about 72 metal atoms that a learned potential quenched and r²SCAN relaxed. r²SCAN found the structures, and the hybrids are single points there. DD-PBE0 has 1/ε∞ of exact exchange, and HISS is a double range-separated hybrid. \"HSE06, relaxed\" is no single point, but has each structure converged again in HSE06. At each charge DFT relaxed starting structures about the site, and for a full shell that stayed there a learned potential proposed more. The lowest form at the site was taken, which needn't be the lowest in the cell. Where hops were searched, it then settled, step by step, into any lower minimum that it reaches with its electrons kept, either over less than 0.2 eV or, if that minimum is no hop away, by a way no higher than its lowest hop. Values are for the settled form unless they say otherwise. Only intact H₂ was searched, and a split pair may lie lower. Its turning is treated as a harmonic vibration, which is crude in a wide void. A hop moves an O or H by over 1.5 Å to another site, or changes what an H is bonded to. It keeps any trapped electrons at every minimum and saddle on its way, and in r²SCAN has a barrier back of at least 0.15 eV. Its barrier is r²SCAN's highest saddle over the start, with no zero-point energy or correction for images. Where it has several, those within 0.1 eV of that one were tested too, and some lower ones, as where its prefactor is large. Its rate adds the waiting time over any of them that lengthens the wait by a quarter or more in some method. An untested one may still be the slowest. A rate is along that one way, and counts no time in any minimum but the start. A hop's end may fall further. A single hop may be undone, so these aren't the activation energies of diffusion. A hop is a site's lowest of its sort in r²SCAN, even where the defect would sooner ionise. A site has no value where none of that sort was converged, and may have none where its search suggests a lower one, so those that have one needn't be typical. Nor has it one in a method in which the hop is shallow, with a filled level at its start or a counted saddle over the conduction edge or within 0.3 eV of it. Against the RPA at the same structures, 36 barriers of defects with H were on average 12% lower in r²SCAN, and 7 to 8% in HSE06 and DD-PBE0, while HISS's scattered by 12%. For 24 of bare vacancies, the root mean square difference was 5% in HSE06 and DD-PBE0, 10% in r²SCAN and 14% in HISS. Converged again in cells eight times as large, in r²SCAN at the lower cutoff, 61 barriers moved by 0.10 eV (root mean square; 12% of their mean), and most where the defect rearranges the film widely. Nine more had saddles whose filled level lay over r²SCAN's conduction edge or within 0.3 eV of it, and at least four of those ionised. Even with their electrons kept at the defect, the nine fell by 25% on average (17% in HSE06 at those structures), and two by over 75%. We found no measured barrier or rate that is known to be this defect's, so these values are unchecked. Models of films' anneals and transistors' drift that were built on like calculations have missed their tests against measurements."], "members": [{"member": "cell 1, site 138", "r²SCAN": 0.25, "HSE06": 0.32, "DD-PBE0": 0.32, "HISS": 0.42, "HSE06, relaxed": 0.31}, {"member": "cell 2, site 129", "r²SCAN": 0.49, "HSE06": 0.56, "DD-PBE0": 0.57, "HISS": 0.74, "HSE06, relaxed": 0.56}, {"member": "cell 3, site 117", "r²SCAN": 0.28, "HSE06": 0.26, "DD-PBE0": 0.27, "HISS": 0.37, "HSE06, relaxed": 0.25}, {"member": "cell 4, site 165", "r²SCAN": 0.34, "HSE06": 0.31, "DD-PBE0": 0.31, "HISS": 0.3, "HSE06, relaxed": 0.32}, {"member": "cell 6, site 116", "r²SCAN": 0.58, "HSE06": 0.68, "DD-PBE0": 0.68, "HISS": 0.85, "HSE06, relaxed": 0.64}, {"member": "cell 7, site 142", "r²SCAN": 0.36, "HSE06": 0.39, "DD-PBE0": 0.39, "HISS": 0.49}], "agreement": {"margin": 0.05, "all methods": {"on_each_member's_sign": {"agree": 6, "disagree": 0}, "on_each_pair's_order": {"agree": 11, "disagree": 2, "too_close_to_tell": 2}}, "HSE06 against r²SCAN": {"on_each_member's_sign": {"agree": 6, "disagree": 0}, "on_each_pair's_order": {"agree": 11, "disagree": 0, "too_close_to_tell": 4}, "mean_difference": 0.0367, "mean_absolute_difference_as_percent_of_the_mean_size": 13.9, "mean_absolute_difference_in_changes_between_members_as_percent_of_their_mean_size": 41.7}, "DD-PBE0 against r²SCAN": {"on_each_member's_sign": {"agree": 6, "disagree": 0}, "on_each_pair's_order": {"agree": 11, "disagree": 0, "too_close_to_tell": 4}, "mean_difference": 0.04, "mean_absolute_difference_as_percent_of_the_mean_size": 13.9, "mean_absolute_difference_in_changes_between_members_as_percent_of_their_mean_size": 41.7}, "HISS against r²SCAN": {"on_each_member's_sign": {"agree": 6, "disagree": 0}, "on_each_pair's_order": {"agree": 11, "disagree": 2, "too_close_to_tell": 2}, "mean_difference": 0.145, "mean_absolute_difference_as_percent_of_the_mean_size": 41.3, "mean_absolute_difference_in_changes_between_members_as_percent_of_their_mean_size": 90.0}, "HSE06, relaxed against r²SCAN": {"on_each_member's_sign": {"agree": 5, "disagree": 0}, "on_each_pair's_order": {"agree": 8, "disagree": 0, "too_close_to_tell": 2}, "mean_difference": 0.028, "mean_absolute_difference_as_percent_of_the_mean_size": 12.4, "mean_absolute_difference_in_changes_between_members_as_percent_of_their_mean_size": 32.2}}}, {"quantity": "the barrier of the lowest hop found at charge 0 (H₂ moves to another place), in eV", "methods_and_checks": ["Plane-wave PAW DFT, in periodic amorphous cells of about 72 metal atoms that a learned potential quenched and r²SCAN relaxed. r²SCAN found the structures, and the hybrids are single points there. DD-PBE0 has 1/ε∞ of exact exchange, and HISS is a double range-separated hybrid. \"HSE06, relaxed\" is no single point, but has each structure converged again in HSE06. At each charge DFT relaxed starting structures about the site, and for a full shell that stayed there a learned potential proposed more. The lowest form at the site was taken, which needn't be the lowest in the cell. Where hops were searched, it then settled, step by step, into any lower minimum that it reaches with its electrons kept, either over less than 0.2 eV or, if that minimum is no hop away, by a way no higher than its lowest hop. Values are for the settled form unless they say otherwise. Only intact H₂ was searched, and a split pair may lie lower. Its turning is treated as a harmonic vibration, which is crude in a wide void. A hop moves an O or H by over 1.5 Å to another site, or changes what an H is bonded to. It keeps any trapped electrons at every minimum and saddle on its way, and in r²SCAN has a barrier back of at least 0.15 eV. Its barrier is r²SCAN's highest saddle over the start, with no zero-point energy or correction for images. Where it has several, those within 0.1 eV of that one were tested too, and some lower ones, as where its prefactor is large. Its rate adds the waiting time over any of them that lengthens the wait by a quarter or more in some method. An untested one may still be the slowest. A rate is along that one way, and counts no time in any minimum but the start. A hop's end may fall further. A single hop may be undone, so these aren't the activation energies of diffusion. A hop is a site's lowest of its sort in r²SCAN, even where the defect would sooner ionise. A site has no value where none of that sort was converged, and may have none where its search suggests a lower one, so those that have one needn't be typical. Nor has it one in a method in which the hop is shallow, with a filled level at its start or a counted saddle over the conduction edge or within 0.3 eV of it. Against the RPA at the same structures, 36 barriers of defects with H were on average 12% lower in r²SCAN, and 7 to 8% in HSE06 and DD-PBE0, while HISS's scattered by 12%. For 24 of bare vacancies, the root mean square difference was 5% in HSE06 and DD-PBE0, 10% in r²SCAN and 14% in HISS. Converged again in cells eight times as large, in r²SCAN at the lower cutoff, 61 barriers moved by 0.10 eV (root mean square; 12% of their mean), and most where the defect rearranges the film widely. Nine more had saddles whose filled level lay over r²SCAN's conduction edge or within 0.3 eV of it, and at least four of those ionised. Even with their electrons kept at the defect, the nine fell by 25% on average (17% in HSE06 at those structures), and two by over 75%. We found no measured barrier or rate that is known to be this defect's, so these values are unchecked. Models of films' anneals and transistors' drift that were built on like calculations have missed their tests against measurements."], "members": [{"member": "cell 1, site 138", "r²SCAN": 1.28, "HSE06": 1.25, "DD-PBE0": 1.24, "HISS": 1.23, "HSE06, relaxed": 1.25}, {"member": "cell 2, site 129", "r²SCAN": 0.93, "HSE06": 0.89, "DD-PBE0": 0.89, "HISS": 0.89, "HSE06, relaxed": 0.88}, {"member": "cell 3, site 117", "r²SCAN": 0.83, "HSE06": 0.84, "DD-PBE0": 0.83, "HISS": 0.85, "HSE06, relaxed": 0.84}, {"member": "cell 4, site 165", "r²SCAN": 0.97, "HSE06": 0.87, "DD-PBE0": 0.87, "HISS": 0.79, "HSE06, relaxed": 0.87}, {"member": "cell 6, site 116", "r²SCAN": 1.41, "HSE06": 1.32, "DD-PBE0": 1.32, "HISS": 1.25, "HSE06, relaxed": 1.3}, {"member": "cell 7, site 142", "r²SCAN": 0.49, "HSE06": 0.47, "DD-PBE0": 0.47, "HISS": 0.47}], "agreement": {"margin": 0.05, "all methods": {"on_each_member's_sign": {"agree": 6, "disagree": 0}, "on_each_pair's_order": {"agree": 11, "disagree": 1, "too_close_to_tell": 3}}, "HSE06 against r²SCAN": {"on_each_member's_sign": {"agree": 6, "disagree": 0}, "on_each_pair's_order": {"agree": 12, "disagree": 0, "too_close_to_tell": 3}, "mean_difference": -0.045, "mean_absolute_difference_as_percent_of_the_mean_size": 4.9, "mean_absolute_difference_in_changes_between_members_as_percent_of_their_mean_size": 12.9}, "DD-PBE0 against r²SCAN": {"on_each_member's_sign": {"agree": 6, "disagree": 0}, "on_each_pair's_order": {"agree": 13, "disagree": 0, "too_close_to_tell": 2}, "mean_difference": -0.0483, "mean_absolute_difference_as_percent_of_the_mean_size": 4.9, "mean_absolute_difference_in_changes_between_members_as_percent_of_their_mean_size": 11.9}, "HISS against r²SCAN": {"on_each_member's_sign": {"agree": 6, "disagree": 0}, "on_each_pair's_order": {"agree": 11, "disagree": 1, "too_close_to_tell": 3}, "mean_difference": -0.0717, "mean_absolute_difference_as_percent_of_the_mean_size": 8.0, "mean_absolute_difference_in_changes_between_members_as_percent_of_their_mean_size": 23.9}, "HSE06, relaxed against r²SCAN": {"on_each_member's_sign": {"agree": 5, "disagree": 0}, "on_each_pair's_order": {"agree": 6, "disagree": 0, "too_close_to_tell": 4}, "mean_difference": -0.056, "mean_absolute_difference_as_percent_of_the_mean_size": 5.5, "mean_absolute_difference_in_changes_between_members_as_percent_of_their_mean_size": 20.5}}}]}